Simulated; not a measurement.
{"formula": "SrAsS3", "space_group": "P2_1/c", "property": "orbital make-up of the electronic states", "method": {"name": "r²SCAN+rVV10, with Löwdin's projections of the states", "program": "our DFT code", "known_error": "In our tests on 61 crystals, our DFT code and VASP agreed within 0.05 eV on a centre and 1 point on a share nine times in ten, but another choice of orbitals often changes a share by 10 to 60% of itself, and typically moves a centre by 0.1 eV, or by 0.3 for an early metal's d and 0.7 for a metal's p."}, "notes": ["Our DFT code projects the states on free atoms' orbitals, made orthogonal by Löwdin's method, and our own script averages over energy, so counts and shares are approximate.", "A shell's centre is the mean energy of the middle 80% of its filled states, over all its element's atoms, and its marks are the means around their 10% and 90% points. Its count includes its share of the bonds, so a formally empty shell has one too.", "Energies are from the valence-band top, and states are counted down to −17 eV. A shell may have gaps between its marks, so its centre is a mean and needn't be a level. Weight in a distant band can pull a mark far out, and the centre too.", "The shares of the highest filled and the lowest empty state are means over any states that are degenerate with them. Those within 0.3 eV can differ, since a flatter band nearby can outweigh that state.", "The rest of the states lies in shells that aren't named, such as most elements' outer s, or in no orbital, as between the atoms. Most metals' empty p shells aren't projected on, so their neighbours' counts and shares take in part of that weight.", "The empty d shell of Sr is projected on for the shares, and not for the counts.", "The d shell of Sr is wide enough to take in part of the neighbours' states, so its weight in the filled states can be too high.", "The remaining notes are on the crystal's structure and ground state.", "The gap in r²SCAN+rVV10 is typically 20 to 30% too narrow, by our tests."], "structure": {"cell": {"a": 6.844, "b": 7.701, "c": 11.459, "beta": 124.43}, "sites": [["Sr", "4e", 0.2102, 0.1172, 0.2512], ["As", "4e", 0.1433, 0.613, 0.0718], ["S", "4e", 0.0883, 0.1897, 0.9371], ["S", "4e", 0.2886, 0.6976, 0.9565], ["S", "4e", 0.3896, 0.0047, 0.7731]], "relaxed_in": "r²SCAN+rVV10", "starting_structure": "a calculated one from the Open Quantum Materials Database"}, "values": {"filled_shells": {"As 4s": {"electrons_per_atom": 1.4, "centre_eV": -12.34, "lower_mark_eV": -15.3, "upper_mark_eV": -6.6}, "As 4p": {"electrons_per_atom": 2.9, "centre_eV": null, "lower_mark_eV": null, "upper_mark_eV": -2.3}, "S 3p": {"electrons_per_atom": 4.8, "centre_eV": -1.81, "lower_mark_eV": -4.9, "upper_mark_eV": -0.4}}, "shares_within_0.3_eV_of_the_valence_band_top_percent": {"S 3p": 85, "As 4p": 6, "Sr 4d": 4, "As 4s": 2, "the rest": 3}, "shares_within_0.3_eV_of_the_conduction_band_bottom_percent": {"S 3p": 56, "As 4s": 28, "Sr 4d": 6, "As 4p": 3, "the rest": 7}, "shares_of_the_highest_filled_state_percent": {"S 3p": 89, "As 4p": 5, "Sr 4d": 2, "As 4s": 1, "the rest": 3}, "shares_of_the_lowest_empty_state_percent": {"S 3p": 56, "As 4s": 26, "Sr 4d": 8, "As 4p": 2, "the rest": 7}}, "ground_state": {"method": "r²SCAN+rVV10", "program": "our DFT code", "energy_above_hull_meV_per_atom": 0, "magnetic_order": "none"}, "notes_on_the_results": {"notes": ["Part of As 4p lies far down, among the s bands, which pull its lower mark down to −12.3 eV, and can pull its centre too, which comes out at −6.14 eV, so neither is given as a value."]}, "run_times": {"this_property": ["Our DFT code, r²SCAN+rVV10 single point with density of states, 2 runs (20 atoms, 48 k-points, 384-point k-mesh for the density of states): 55 to 59 s each on 16 vCPUs (AMD EPYC).", "Of these, the runs added for the analysis of the shells (methods run: r²SCAN+rVV10) used 15 vCPU-minutes.", "Of these, the runs added for the analysis of the band edges (methods run: r²SCAN+rVV10) used 16 vCPU-minutes.", "A calculation may also rest on runs that weren't added for it."]}}